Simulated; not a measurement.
{"formula": "Tl3Sc2UTe6", "space_group": "C2/m", "property": "effective masses", "method": {"name": "r²SCAN+rVV10 without spin–orbit coupling or phonons, as the bare bands' conductivity masses, averaged over each edge's carriers at 300 K", "program": "The DFT code and BoltzTraP2 26.3.1", "known_error": "We have no test on magnets or on bands as narrow as its holes', whose masses depend strongly on the functional, and whose real carriers often hop as small polarons."}, "notes": ["A carrier's mass is the harmonic mean over directions.", "The distance to the next band is the least at one k-point, among the states within 0.1 eV of the edge.", "The masses are averaged over magnetic domains.", "The moments are held in their order, which a real crystal may have lost at 300 K. Another order, even of nearly the same energy, can halve or double a heavy mass.", "In reality an actinide's 5f bands are much changed by spin–orbit coupling and by correlation, which are left out, so the figures for any edge that is made of them are only a rough guide.", "The remaining notes are on the crystal's structure and ground state.", "A partly filled 5f shell has several states in r²SCAN, and a calculation can end in one that is up to 0.1 eV per atom above the lowest, with another gap and another ranking of the magnetic orders.", "The ground state's moments on uranium are the spins alone, without the orbital moments that spin–orbit coupling brings. The real moments on uranium, and their order, may be quite different, or they may vanish.", "With moments on an open 5f shell, the gap in r²SCAN+rVV10 was typically one to two thirds of HSE06's in our tests, both without spin–orbit coupling, which may narrow them.", "With spin–orbit coupling a gap in r²SCAN+rVV10 is usually too narrow, so it needn't be nearer the real one than the gap without.", "r²SCAN+rVV10 can choose the wrong magnetic order, or give one to a crystal that really has none."], "caution": "The crystal's structure or ground state is in some doubt; see the notes after the results.", "values": {"electron_mass_mₑ": 1.0, "electron_masses_by_direction_mₑ": {"along a": 0.62, "along b": 0.79, "normal to the ab plane": 12}, "electron_density_of_states_mass_mₑ": 2.9, "effective_density_of_conduction_states_at_300_K_per_cm3": 1.3e+20, "distance_to_the_next_conduction_band_of_its_spin_eV": 0.02, "hole_mass_mₑ": 6.9, "hole_masses_by_direction_mₑ": {"along a": 4.2, "along b": 6.1, "normal to the ab plane": 33}, "hole_density_of_states_mass_mₑ": 6.6, "effective_density_of_valence_states_at_300_K_per_cm3": 4.2e+20, "distance_to_the_next_valence_band_of_its_spin_eV": 0.0}, "structure": {"cell": {"a": 7.5, "b": 12.96, "c": 8.446, "beta": 107.2}, "sites": [["Tl", "2a", 0, 0, 0], ["Tl", "4g", 0, 0.3406, 0], ["Sc", "4h", 0, 0.1677, 0.5], ["U", "2d", 0, 0.5, 0.5], ["Te", "4i", 0.2166, 0, 0.7058], ["Te", "8j", 0.2464, 0.3244, 0.7119]], "relaxed_in": "r²SCAN+rVV10", "starting_structure": "a calculated one from the Alexandria database"}, "ground_state": {"method": "r²SCAN+rVV10", "program": "dft", "energy_above_hull_meV_per_atom": 10, "magnetic_order": "antiferromagnetic"}, "notes_on_the_results": {"notes": ["The magnetic cell is twice as large as the crystal's primitive cell. That folds the bands, so the next band can be the same one, brought from another wavevector.", "The remaining notes are on the crystal's structure and ground state.", "The ground state's band edges weren't searched for again with spin–orbit coupling, so its gap with that may be too wide."]}, "run_times": {"this_property": ["r²SCAN+rVV10 single point with band energies, 6 runs (24 atoms, 48 k-points, spin-polarised): from 3.3 min (bands at 43 k-points) to 9.0 min (bands at 320 k-points) on 16 vCPUs (Intel Xeon), summing to 43 min.", "BoltzTraP2, band interpolation and Boltzmann transport (24 atoms, 20 bands, 637 irreducible k-points): 49 s on 4 vCPUs (AMD EPYC).", "Together these used 12 vCPU-hours."]}}